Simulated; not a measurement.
{"formula": "InI", "space_group": "Cmcm", "property": "a structure, formation energy and energy above competing phases from up to four learned potentials", "method": {"name": "a look by learned potentials, starting from the crystal as relaxed in r²SCAN+rVV10", "program": "UPET 0.3.1; MACE 0.3.16; ASE 3.30", "run_in": "the learned potential PET-MAD", "as_run": ["Learned potentials relaxed the crystal again, with its symmetry kept, so the structure and all values here come from their relaxations and not from DFT's. They give no moments and no gap. This is PET-MAD's structure."], "in_general": "Up to four learned potentials, and not DFT, relax the crystal, its elements and its likeliest competing phases: PET-MAD 1.6 and PET-OMATPES, which learned r²SCAN, and PET-OMat and MACE-MPA-0, which learned PBE. The first that suits it gives the values. None has dispersion or tells magnetic orders apart. For nine in ten dense, nonmagnetic crystals, volume was within 1% of r²SCAN's, and energy above competing phases within 25 meV per atom. ASE relaxes each structure, and our own scripts compare their energies. A gas is taken as a solid, with a fixed correction to r²SCAN's gas in the potentials that learned that functional."}, "notes": ["potential | learned from | space group | volume (Å³ per atom) | formation energy (eV per atom) | height above the lowest mixture (meV per atom) | height above the formula's lowest other listed structure (meV per atom)", "Fixed settings of the potentials' relaxations of a crystal and its competing phases, unless a run says otherwise: BFGS moves the atoms and the cell together, in steps of up to 0.15 Å, until the forces are under 0.003 eV/Å or ten energies in a row lie within 0.04 meV per atom. It stops after 300 steps, or fewer in a cell of over 20 atoms, and has then settled only if its energy moved by under 2 meV per atom in the last fifth of those steps."], "structure": {"cell": {"a": 4.831, "b": 12.653, "c": 4.711}, "sites": [["In", "4c", 0, 0.0995, 0.25], ["I", "4c", 0, 0.353, 0.25]], "relaxed_in": "r²SCAN+rVV10", "starting_structure": "a measured one from the Crystallography Open Database"}, "values": {"volume_in_a_learned_potential_at_its_own_relaxed_structure_in_Å³_per_atom": 37.18, "formation_energy_in_a_learned_potential_at_its_own_relaxed_structures_in_eV_per_atom": -0.545, "energy_above_competing_phases_in_a_learned_potential_at_its_own_relaxed_structures_in_meV_per_atom": -51}, "notes_on_the_results": {"notes": ["Learned potentials relaxed the crystal again, with its symmetry kept, so the structure and all values here come from their relaxations and not from DFT's. They give no moments and no gap. This is PET-MAD's structure.", "Relaxed InI: space group Cmcm, 4 atoms in the primitive cell, 37.18 Å³ per atom, 5.40 g/cm³", "{\"group\": \"Cmcm\", \"cell\": {\"a\": 4.932, \"b\": 12.76, \"c\": 4.727}, \"sites\": [[\"In\", \"4c\", 0, 0.0999, 0.25], [\"I\", \"4c\", 0, 0.3532, 0.25]]}", "Neighbours: In has 5 I (1 at 3.23 and 4 at 3.47 Å) and 2 In at 3.48 Å [2 more I at 4.00 Å]. I has 5 In (1 at 3.23 and 4 at 3.47 Å).", "PET-MAD | r²SCAN | Cmcm | 37.18 | −0.545 | −51 | −42", "PET-OMATPES | r²SCAN | Cmcm | 38.04 | −0.551 | −45 | −37", "PET-OMat | PBE | Cmcm | 39.08 | −0.488 | −64 | −6", "MACE-MPA-0 | PBE | Cmcm | 40.09 | −0.480 | −59 | −5", "Each potential's energies are on its own scale. It relaxed the elements too, and the listed phases that were likeliest to compete: 3 compounds of other formulas and 2 other structures of this formula. In PET-MAD the energy above these competing phases is −51 meV per atom, which is the height above the mixture.", "In PET-MAD and PET-OMATPES, the lowest mixture is 83% In₂I₃ (structure by analogy, space group P2_12_12_1) and 17% elemental In (space group I4/mmm), by atoms. In PET-OMat, it is 83% In₂I₃ (structure by analogy, space group P2_1/c) and 17% elemental In (space group I4/mmm), by atoms. In MACE-MPA-0, it is 83% In₂I₃ (structure by analogy, space group P2_12_12_1) and 17% elemental In (space group Fm-3m, relaxed from I4/mmm), by atoms. In each potential, the formula's lowest other listed structure is InI (structure by analogy, space group Fm-3m).", "Relaxing the crystal took 17 steps in PET-MAD, 21 steps in PET-OMATPES (from PET-MAD's result), 23 steps in PET-OMat and 19 steps in MACE-MPA-0."]}, "run_times": {"this_calculation": ["The learned potentials MACE-MPA-0, PET-MAD, PET-OMat and PET-OMATPES, relaxation in each, 10 runs: from 16 s (4 atoms) to 1.7 min (80 atoms) on 4 vCPUs, summing to 5.8 min."]}}